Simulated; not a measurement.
{"formula": "NaNbS6", "space_group": "Cc", "property": "relaxed structure and formation energy", "method": {"name": "r²SCAN", "program": "dft", "known_error": "On compounds other than oxides and halides in our tests, it missed measured formation enthalpies by 0.06 eV per atom and volumes by 1.6% on average. Its competing phases and elements may have used any of our builds. Put on one zero, their energies agreed within 0.13 meV per atom in nine of ten, but about one magnetic run in fifty ended in another state."}, "notes": ["A learned potential took the relaxation's first steps, and DFT finished it. No distortion of lower symmetry was looked for, except any that an order of spins or orbitals brings, so the crystal may be unstable against one.", "The hull is built from a list of measured and predicted phases of these elements, in the same method. Most of those were relaxed by a learned potential and then loosely by DFT, which in a few left the potential's cell as it was.", "In our tests the cohesive energies of 22 transition metals missed by 0.4 eV per atom on average, and a compound carries its elements' errors in proportion.", "A label such as S1 counts that element's sites, in the structure's order.", "The formation energy is relative to bcc Na, bcc Nb and orthorhombic S₈.", "The relaxed crystal is itself among the listed phases, one from the Materials Project.", "The gap in r²SCAN is typically 20 to 30% too narrow, by our tests."], "structure": {"cell": {"a": 7.547, "b": 12.801, "c": 7.237, "beta": 97.36}, "sites": [["Na", "4a", 0, 0.1685, 0], ["Nb", "4a", 0.0086, 0.4862, 0.2526], ["S", "4a", 0.1035, 0.3618, 0.517], ["S", "4a", 0.1598, 0.3907, 0.0101], ["S", "4a", 0.2576, 0.0268, 0.4687], ["S", "4a", 0.3117, 0.1402, 0.2825], ["S", "4a", 0.3347, 0.4707, 0.1999], ["S", "4a", 0.401, 0.1943, 0.826]], "relaxed_in": "r²SCAN", "before_relaxation": {"source": "a calculated one from the Materials Cloud three-dimensional crystals database, as copied in the data set Massive Atomic Diversity", "space_group": "Cc", "cell": {"a": 7.43, "b": 12.759, "c": 7.097, "beta": 96.81}, "sites": [["Na", "4a", 0, 0.1696, 0], ["Nb", "4a", 0.0052, 0.4855, 0.2591], ["S", "4a", 0.1057, 0.3645, 0.5289], ["S", "4a", 0.1551, 0.3897, 0.0105], ["S", "4a", 0.2522, 0.0252, 0.4778], ["S", "4a", 0.3075, 0.1398, 0.2868], ["S", "4a", 0.3337, 0.4703, 0.2027], ["S", "4a", 0.4, 0.1954, 0.8378]]}}, "values": {"formation_energy_eV_per_atom": -0.772, "energy_above_hull_meV_per_atom": 0, "cohesive_energy_eV_per_atom": 3.93, "band_gap_eV": 1.87, "gap_is_direct": false, "least_direct_gap_eV": 1.93, "density_g_per_cm3": 2.95, "volume_Å3_per_atom": 21.67, "magnetic_order": "none", "dimensions_of_bonding": 3, "is_polar": true, "nearest_neighbours_Å": {"S–S": 2.05, "Nb–S": 2.49, "Na–S": 2.93}, "neighbours": {"Na": "9 S at 2.93 to 3.44 Å [2 more S at 4.11 to 4.17 Å]", "Nb": "9 S at 2.49 to 2.74 Å", "S1, S2 and S3": "1 S at 2.05 to 2.06 Å, 2 Nb at 2.52 to 2.74 Å and 1 Na at 3.04 to 3.19 Å", "S4, S5 and S6": "1 S at 2.05 to 2.06 Å, 1 Nb at 2.49 to 2.55 Å (S–S–Nb 66 to 71°) and 2 Na at 2.93 to 3.44 Å"}, "shortest_distances_of_other_pairs_Å": {"Nb–Nb": 3.64}, "lowest_mixture_of_other_formulas": [{"formula": "NbS4", "space_group": "C2/c", "share_of_atoms": 0.417, "formation_energy_eV_per_atom": -0.766, "structure_is_by_analogy": true}, {"formula": "Na3NbS4", "space_group": "Fdd2", "share_of_atoms": 0.333, "formation_energy_eV_per_atom": -1.324, "structure_is_from": "the Materials Project"}, {"formula": "S", "share_of_atoms": 0.25}], "energy_above_that_mixture_meV_per_atom": -12}, "notes_on_the_results": {"notes": ["Through its 9 S, Na shares edges with 6 Nb, and corners with 6 Na. Through its 9 S, Nb shares faces with 2 Nb, and edges with 6 Na.", "Learned potentials relaxed some other structures of this formula and put them higher, and DFT didn't calculate them. The nearest is in space group C2/c, and is estimated to lie about 220 meV per atom higher.", "No moments survive from a start with parallel spins.", "The band gap is indirect, from a point near k = (0.49, 0.01, −0.01) to a point near k = (0.24, 0, 0.22). At their nearest, the two edges' k-points lie 0.28 Å⁻¹ apart. The least direct gap lies at a point near k = (0.44, 0.05, 0.08). Here k is in the reciprocal axes of the conventional cell."]}, "run_times": {"relaxation_and_ground_state": ["r²SCAN single point (16 atoms, 36 k-points, spin-polarised): 25 s on 4 vCPUs (AMD EPYC).", "r²SCAN single point (16 atoms, 5×5×5 k-mesh): 12 s on 16 vCPUs (AMD EPYC).", "r²SCAN relaxation (16 atoms, 36 k-points, 8 steps): 10 s on 16 vCPUs (AMD EPYC).", "r²SCAN single point with band energies, 3 runs (16 atoms, 30 k-points): from 12 s (bands at 78 k-points) to 12 s (bands at 61 k-points) on 16 vCPUs (AMD EPYC), summing to 36 s.", "Together these used 17 vCPU-minutes."]}}